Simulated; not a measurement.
{"formula": "Sc5GeBi4", "space_group": "I4/m", "property": "plasma frequency and Fermi velocity", "method": {"name": "r²SCAN+rVV10", "program": "The DFT code and BoltzTraP2 26.3.1", "known_error": "In our tests on 28 metals, its plasma frequencies missed the measured ones by 13% in the median and were mostly too high, most of all in the magnets Fe and FeSn, at 1.7 and 2.6 times the measured."}, "notes": ["BoltzTraP2 interpolated the bands from 125 irreducible k-points. The sums over the Fermi surface are at 300 K, without spin–orbit coupling. The plasma frequency is Drude's, unscreened. All electrons are taken to have one mean free path λ, which isn't calculated. Correlations that make electrons heavier are left out."], "structure": {"cell": {"a": 9.307, "c": 5.902}, "sites": [["Sc", "2a", 0, 0, 0], ["Sc", "8h", 0.2207, 0.4027, 0], ["Ge", "2b", 0, 0, 0.5], ["Bi", "8h", 0.0925, 0.6958, 0]], "relaxed_in": "r²SCAN+rVV10", "starting_structure": "a calculated one from the Alexandria database"}, "values": {"plasma_frequency_eV": 3.17, "rms_fermi_velocity_1e5_m_per_s": 6.7, "resistivity_times_mean_free_path_1e-16_ohm_m2": 34.3, "lowest_plasma_frequency_eV": 3.16, "highest_plasma_frequency_eV": 3.18, "resistivity_times_mean_free_path_along_best_axis_1e-16_ohm_m2": 34.2, "resistivity_times_mean_free_path_along_worst_axis_1e-16_ohm_m2": 34.3}, "ground_state": {"method": "r²SCAN+rVV10", "program": "dft", "energy_above_hull_meV_per_atom": 60, "magnetic_order": "none"}, "notes_on_the_results": {"notes": ["The plasma frequency is 3.18 eV in the ab plane and 3.16 along c, with a root mean square of 3.17. On their own k-mesh, these sums have 0.22 states per eV and atom at the Fermi level.", "The resistivity times λ is 34.2 × 10⁻¹⁶ Ω m² in the ab plane and 34.3 along c, with a harmonic mean of 34.3."]}, "run_times": {"this_property": ["r²SCAN+rVV10 single point with band energies, 3 runs (10 atoms, 180 k-points): from 8 s (bands at 50 k-points) to 27 s (bands at 320 k-points) on 16 vCPUs (AMD EPYC), summing to 50 s.", "BoltzTraP2, band interpolation and Boltzmann transport, 2 runs (10 atoms, 5 bands): 7 s (50 irreducible k-points) and 7 s (125 irreducible k-points) on 4 vCPUs (AMD EPYC).", "Together these used 14 vCPU-minutes."]}}